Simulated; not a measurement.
{"formula": "LaScMg4", "space_group": "Cm", "property": "orbital make-up of the electronic states", "method": {"name": "r²SCAN, with Löwdin's projections of the states", "program": "our DFT code", "known_error": "In our tests on 61 crystals, our DFT code and VASP agreed within 0.05 eV on a centre and 1 point on a share nine times in ten, but another choice of orbitals often changes a share by 10 to 60% of itself, and typically moves a centre by 0.1 eV, or by 0.3 for an early metal's d and 0.7 for a metal's p."}, "notes": ["Our DFT code projects the states on free atoms' orbitals, made orthogonal by Löwdin's method, and our own script averages over energy, so counts and shares are approximate.", "A shell's centre is the mean energy of the middle 80% of its filled states, over all its element's atoms, and its marks are the means around their 10% and 90% points. Its count includes its share of the bonds, so a formally empty shell has one too.", "Energies are from the Fermi level, and states are counted down to −12 eV, or −17 for La 5d and Sc 3d. A shell may have gaps between its marks, so its centre is a mean and needn't be a level. Weight in a distant band can pull a mark far out, and the centre too.", "Densities of states are of both spins, and are converged to about 5%, except beside narrow peaks and in dips. Those at the Fermi level are averaged over about 0.1 eV, so beside a steep edge they take in its tail.", "The rest of the states lies in shells that aren't named, such as most elements' outer s, or in no orbital, as between the atoms. Most metals' empty p shells aren't projected on, so their neighbours' counts and shares take in part of that weight.", "The d shells of La and Sc are wide enough to take in part of the neighbours' states, so their weight in the filled states and at the Fermi level can be too high.", "The f shell of La is empty in the free atom, so its count is mixed in from other states, and its weight in the filled states and at the Fermi level depends much on the projection."], "caution": "The crystal's structure or ground state is in some doubt; see the notes after the results.", "values": {"filled_shells": {"La 5d": {"electrons_per_atom": 3.2, "centre_eV": -1.19, "lower_mark_eV": -3.0, "upper_mark_eV": -0.2}, "La 4f": {"electrons_per_atom": 0.1, "centre_eV": -0.69, "lower_mark_eV": -2.0, "upper_mark_eV": -0.1}, "Sc 3d": {"electrons_per_atom": 1.9, "centre_eV": -0.86, "lower_mark_eV": -2.5, "upper_mark_eV": -0.2}}, "states_at_the_fermi_level_per_eV_per_atom": 0.67, "mean_states_per_eV_per_atom_in_ranges_from_the_fermi_level": {"−1.5 to 0 eV": 0.73, "−0.3 to 0 eV": 0.77, "0 to 0.3 eV": 0.76, "0 to 1.5 eV": 0.88}, "shares_at_the_fermi_level_percent": {"Sc 3d": 32, "La 5d": 28, "La 4f": 3, "the rest": 37}, "states_at_the_fermi_level_per_eV_per_atom_of_its_element": {"La 5d": 1.15, "La 4f": 0.11, "Sc 3d": 1.28}}, "structure": {"cell": {"a": 12.656, "b": 3.285, "c": 9.048, "beta": 124.2}, "sites": [["La", "2a", 0, 0, 0], ["Sc", "2a", 0.2059, 0, 0.6549], ["Mg", "2a", 0.4663, 0, 0.3184], ["Mg", "2a", 0.4803, 0, 0.6569], ["Mg", "2a", 0.7401, 0, -0.0026], ["Mg", "2a", 0.7512, 0, 0.3692]], "relaxed_in": "r²SCAN", "starting_structure": "a calculated one from the Alexandria database"}, "ground_state": {"method": "r²SCAN", "program": "our DFT code", "energy_above_hull_meV_per_atom": 105, "magnetic_order": "ferromagnetic", "kind_of_order_is_decided_in_this_method": false}, "notes_on_the_results": {"notes": ["Within 1.5 eV of the Fermi level the density of states, per eV and atom and averaged over about 0.1 eV, is highest (1.08) at the upper end of that range. Within 1.5 eV of the Fermi level it is lowest (0.43) at the lower end of that range.", "The remaining notes are on the crystal's structure and ground state.", "The magnetic order is undecided, since the lowest states are too close to rank with confidence. DFT often gives a metal weak moments that the real one lacks, so this one's may not be real."]}, "run_times": {"this_property": ["Our DFT code, r²SCAN single point with density of states, 2 runs (6 atoms, 21×21×21 k-mesh for the density of states, spin-polarised): 18 min (12×12×12 k-mesh) and 22 min (17×17×17 k-mesh) on 16 vCPUs (Intel Xeon)."]}}